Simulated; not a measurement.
{"formula": "Pd3Zn", "space_group": "P6_3/mmc", "property": "relaxed structure and formation energy", "method": {"name": "r²SCAN", "program": "dft", "known_error": "On alloys and other crystals with few anions or none in our tests, it missed measured formation enthalpies by 0.05 eV per atom and volumes by 1.5% on average. Its competing phases and elements may have used any of our builds. Put on one zero, their energies agreed within 0.13 meV per atom in nine of ten, but about one magnetic run in fifty ended in another state."}, "notes": ["A learned potential took the relaxation's first steps, and DFT finished it. No distortion of lower symmetry was looked for, except any that an order of spins or orbitals brings, so the crystal may be unstable against one.", "The hull is built from a list of measured and predicted phases of these elements, in the same method. Most of those were relaxed by a learned potential and then loosely by DFT, which in a few left the potential's cell as it was.", "In our tests the cohesive energies of 22 transition metals missed by 0.4 eV per atom on average, and a compound carries its elements' errors in proportion.", "The states at the Fermi level are averaged over about 0.1 eV.", "The formation energy is relative to fcc Pd (ferromagnetic in r²SCAN, unlike the real metal; the moments lower that metal by about 10 meV per Pd atom) and hcp Zn.", "The relaxed crystal is itself among the listed phases, one from the Materials Project."], "values": {"formation_energy_eV_per_atom": -0.319, "energy_above_hull_meV_per_atom": 43, "cohesive_energy_eV_per_atom": 3.76, "band_gap_eV": 0.0, "states_at_fermi_level_per_eV_per_atom": 1.15, "unenhanced_sommerfeld_coefficient_mJ_per_K2_per_mol_of_atoms": 2.71, "density_g_per_cm3": 10.97, "volume_Å3_per_atom": 14.56, "magnetic_order": "none", "dimensions_of_bonding": 3, "is_polar": false, "nearest_neighbours_Å": {"Pd–Pd": 2.72, "Pd–Zn": 2.73}, "neighbours": {"Pd": "8 Pd (2 at 2.72, 4 at 2.75 and 2 at 2.77 Å) and 4 Zn (2 at 2.73 and 2 at 2.74 Å) [anticuboctahedron]", "Zn": "12 Pd (6 at 2.73 and 6 at 2.74 Å) [anticuboctahedron]"}, "shortest_distances_of_other_pairs_Å": {"Zn–Zn": 3.88}, "lowest_mixture_of_other_formulas": [{"formula": "Pd2Zn", "space_group": "Pnma", "share_of_atoms": 0.625, "formation_energy_eV_per_atom": -0.48, "structure_is_from": "the Materials Project"}, {"formula": "Pd8Zn", "space_group": "I4/mmm", "share_of_atoms": 0.375, "formation_energy_eV_per_atom": -0.166, "structure_is_from": "OQMD"}], "energy_above_that_mixture_meV_per_atom": 43}, "structure": {"cell": {"a": 5.488, "c": 4.466}, "sites": [["Pd", "6h", 0.8316, 0.6632, 0.25], ["Zn", "2c", "1/3", "2/3", 0.25]], "relaxed_in": "r²SCAN", "before_relaxation": {"source": "a calculated one from the Materials Project", "space_group": "P6_3/mmc", "cell": {"a": 5.498, "c": 4.466}, "sites": [["Pd", "6h", 0.8317, 0.6634, 0.25], ["Zn", "2c", "1/3", "2/3", 0.25]]}}, "notes_on_the_results": {"notes": ["Another structure of this formula, one from the Materials Project in space group I4/mmm, lies 20 meV per atom below the crystal. That structure has a formation energy of −0.338 eV per atom and 14.5 Å³ per atom, and is listed with 4 atoms in its primitive cell. On its own mesh of k-points, that structure's gap is zero in r²SCAN.", "No lower state came from starting with parallel or opposed spins."]}, "run_times": {"relaxation_and_ground_state": ["The learned potential PET-MAD, first guess at the structure, which DFT may not use (8 atoms): 8 s on 4 vCPUs (AMD EPYC).", "r²SCAN single point, 10 runs (8 atoms): from 5 s (384 k-points, light settings) to 39 s (392 k-points, spin-polarised, light settings) on 4 vCPUs (Intel Xeon), summing to 3.5 min.", "r²SCAN single point, 2 runs (16 atoms, 192 k-points, spin-polarised, light settings): 16 to 20 s each on 16 vCPUs (Intel Xeon).", "r²SCAN relaxation (8 atoms, 441 k-points, 6 steps): 20 s on 4 vCPUs (Intel Xeon).", "r²SCAN relaxation (8 atoms, 891 k-points, 5 steps): 13 s on 16 vCPUs (Intel Xeon).", "r²SCAN single point with band energies (8 atoms, 441 k-points, bands at 166 k-points): 17 s on 4 vCPUs (Intel Xeon).", "Together these used 30 vCPU-minutes."]}}